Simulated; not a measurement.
{"material": "W(110) on C(110) (diamond structure)", "family": "metal films on ceramics with which they would react", "design": {"metal": "W(110)", "substrate": "diamond(110)"}, "interface": "W(110) on C(110) (diamond structure)", "metal_structure": "bcc", "model": "A clean film on a clean face, at 0 K. It is strained to a common cell with at least six of its atoms to a layer, and never to a smaller one or a multiple of that, even where the two lattices match, so it usually meets the face at many different sites. The work of adhesion is the work to part them, or twice the metal's surface energy if that is less. The contact angle follows from it by the Young–Dupré equation.", "method": "r²SCAN+rVV10 with PAW at 450 eV, in the DFT code. The learned potential PET-MAD searched for the face's reconstruction and the film's placing, and DFT relaxed the lowest that it found, with the ceramic's lower half held and the film's outer layers rigid. There is no dipole correction. Each material's crystal and surface energy, and an insulator's band edges, were calculated once beforehand, and aren't among this design's timed runs.", "check_against_measurements": {"summary": "This method failed its check. On 45 pairs that would react, changes in the work of adhesion were 1.3 J/m² from those of liquid drops, mostly read at second hand, where 0.45 was allowed and predicting none gives 0.94. Under half of the large changes had the right sign. The drops' works were divided by 0.78, for temperature. A real drop lies on the products of its reaction, while this film lies on the unreacted crystal. The angle was not scored, and the height and any barrier are unchecked.", "properties": {}}, "work_of_adhesion_J_per_m2": 5.7, "work_to_part_J_per_m2": 5.7, "work_to_part_before_sides_relax_J_per_m2": 7.04, "work_to_part_by_PET_MAD_J_per_m2": 5.17, "given_back_as_sides_relax_J_per_m2": {"film": 0.18, "ceramic": 1.16}, "contact_angle_degrees": 63, "metal_surface_energy_J_per_m2": 3.91, "ceramic_surface_energy_mean_of_both_faces_J_per_m2": 5.98, "first_layer_above_highest_ceramic_atom_angstrom": 1.93, "first_layer_to_nearest_ceramic_atom": {"W–C": {"least_angstrom": 2.08, "mean_angstrom": 2.21, "film_atoms": 8, "film_atoms_near_the_least": 8, "near_means_within_angstrom": 0.35}}, "in_the_top_angstrom_of_a_cell_of_the_bare_face": "4 C", "area_angstrom2": 53.7, "film_principal_strains": [-0.0253, -0.0253], "angle_as_laid_between_film_shortest_in_plane_bond_and_face_shortest_repeat_degrees": 0.0, "k_mesh": [4, 3, 1], "electron_barrier_with_HSE06_edges_eV": 4.11, "ceramic_HSE06_gap_on_its_mesh_eV": 5.34, "barrier_range_over_the_middle_atoms_eV": 0.18, "barrier_definition": "The bulk's HSE06 conduction edge, lined up on the electrostatic potential at the slab's middle atoms, less the slab's r²SCAN+rVV10 Fermi level. The range is the span of those atoms' line-ups. That span is between single sites of a thin, relaxed slab, and isn't the mean's error. In 173 test designs the innermost atoms alone moved the mean by at most about 0.25 eV.", "bulk_HSE06_and_r2SCAN_edges_seconds_on_16_CPUs": 7, "structure_relaxed_by_PET_MAD": {"cell_angstrom": [[5.032, 3.558, 0.0], [-5.032, 7.116, 0.0], [0.0, 0.0, 27.119]], "elements": ["C", "C", "C", "C", "C", "C", "C", "C", "C", "C", "C", "C", "C", "C", "C", "C", "C", "C", "C", "C", "C", "C", "C", "C", "C", "C", "C", "C", "C", "C", "C", "C", "C", "C", "C", "C", "C", "C", "C", "C", "C", "C", "C", "C", "C", "C", "C", "C", "C", "C", "C", "C", "C", "C", "C", "C", "C", "C", "C", "C", "C", "C", "C", "C", "C", "C", "C", "C", "C", "C", "C", "C", "C", "C", "C", "C", "C", "C", "C", "C", "C", "C", "C", "C", "W", "W", "W", "W", "W", "W", "W", "W", "W", "W", "W", "W", "W", "W", "W", "W", "W", "W", "W", "W", "W", "W", "W", "W", "W", "W", "W", "W", "W", "W", "W", "W"], "positions_angstrom": [[3.774, 2.775, 5.503], [-1.258, 2.775, 5.503], [-1.258, 6.333, 5.503], [1.258, 2.775, 5.503], [1.258, 6.333, 5.503], [-3.774, 6.333, 5.503], [-2.516, 7.011, 5.5], [2.516, 3.453, 5.5], [2.516, 7.011, 5.5], [0.0, 10.569, 5.5], [0.0, 3.453, 5.5], [0.0, 7.011, 5.5], [0.0, 0.923, 6.558], [0.0, 4.481, 6.558], [0.0, 8.039, 6.558], [-2.516, 8.039, 6.558], [2.516, 4.481, 6.558], [-2.516, 4.481, 6.558], [-1.258, 8.861, 6.558], [3.774, 5.303, 6.558], [-1.258, 5.303, 6.558], [1.258, 1.745, 6.558], [1.258, 5.303, 6.558], [1.258, 8.861, 6.558], [3.774, 2.672, 7.852], [-1.258, 2.672, 7.852], [-1.258, 6.23, 7.852], [1.258, 2.672, 7.852], [1.258, 6.23, 7.852], [-3.774, 6.23, 7.852], [-2.516, 7.113, 7.852], [2.516, 3.555, 7.852], [2.516, 7.113, 7.852], [0.0, 10.671, 7.852], [0.0, 3.555, 7.852], [0.0, 7.113, 7.852], [-0.0, 0.89, 9.108], [-0.0, 4.448, 9.108], [0.0, 8.006, 9.108], [-2.516, 8.006, 9.108], [2.516, 4.448, 9.108], [-2.516, 4.448, 9.108], [1.258, 1.779, 9.108], [1.258, 5.337, 9.108], [-3.774, 5.337, 9.108], [-1.258, 8.895, 9.108], [-1.258, 1.779, 9.108], [-1.258, 5.337, 9.108], [3.771, 2.669, 10.371], [-1.257, 2.672, 10.369], [-1.256, 6.226, 10.363], [1.26, 2.668, 10.363], [1.255, 6.227, 10.371], [-3.773, 6.23, 10.369], [-2.514, 7.113, 10.376], [2.513, 3.557, 10.37], [2.517, 7.114, 10.368], [0.001, 10.672, 10.368], [0.002, 3.555, 10.376], [-0.003, 7.115, 10.37], [0.006, 0.898, 11.626], [0.001, 4.463, 11.65], [-0.008, 8.029, 11.632], [-2.515, 8.021, 11.65], [2.508, 4.471, 11.632], [-2.51, 4.456, 11.626], [1.264, 1.765, 11.626], [1.256, 5.334, 11.634], [1.253, 8.876, 11.622], [-1.26, 8.892, 11.634], [3.769, 5.318, 11.622], [-1.252, 5.323, 11.626], [3.773, 2.699, 12.882], [-1.258, 2.644, 12.864], [-1.251, 6.256, 12.799], [1.265, 2.698, 12.799], [1.257, 6.257, 12.882], [-3.774, 6.202, 12.864], [-2.521, 7.058, 12.86], [2.525, 3.546, 12.86], [2.515, 7.107, 12.857], [-0.001, 10.665, 12.857], [-0.005, 3.5, 12.86], [0.009, 7.104, 12.86], [1.269, 10.816, 14.778], [1.297, 8.151, 14.66], [-1.246, 14.374, 14.778], [-1.219, 11.709, 14.66], [-1.224, 9.01, 14.899], [3.803, 9.94, 14.85], [-3.74, 12.568, 14.899], [1.287, 13.498, 14.85], [2.535, 11.7, 17.126], [2.53, 9.03, 17.088], [0.019, 15.258, 17.126], [0.014, 12.588, 17.088], [0.022, 9.921, 17.078], [0.039, 7.252, 17.117], [-2.494, 13.479, 17.078], [-2.477, 10.81, 17.117], [1.281, 10.81, 19.384], [1.281, 8.142, 19.384], [-1.235, 14.369, 19.384], [-1.235, 11.7, 19.384], [-1.235, 9.032, 19.384], [3.797, 9.921, 19.384], [-3.751, 12.59, 19.384], [1.281, 13.479, 19.384], [2.539, 11.7, 21.619], [2.539, 9.032, 21.619], [0.023, 15.258, 21.619], [0.023, 12.59, 21.619], [0.023, 9.921, 21.619], [0.023, 7.252, 21.619], [-2.493, 13.479, 21.619], [-2.493, 10.81, 21.619]]}, "structure_relaxed_by_DFT": {"cell_angstrom": [[5.032, 3.558, 0.0], [-5.032, 7.116, 0.0], [0.0, 0.0, 27.119]], "elements": ["C", "C", "C", "C", "C", "C", "C", "C", "C", "C", "C", "C", "C", "C", "C", "C", "C", "C", "C", "C", "C", "C", "C", "C", "C", "C", "C", "C", "C", "C", "C", "C", "C", "C", "C", "C", "C", "C", "C", "C", "C", "C", "C", "C", "C", "C", "C", "C", "C", "C", "C", "C", "C", "C", "C", "C", "C", "C", "C", "C", "C", "C", "C", "C", "C", "C", "C", "C", "C", "C", "C", "C", "C", "C", "C", "C", "C", "C", "C", "C", "C", "C", "C", "C", "W", "W", "W", "W", "W", "W", "W", "W", "W", "W", "W", "W", "W", "W", "W", "W", "W", "W", "W", "W", "W", "W", "W", "W", "W", "W", "W", "W", "W", "W", "W", "W"], "positions_angstrom": [[3.774, 2.775, 5.503], [-1.258, 2.775, 5.503], [-1.258, 6.333, 5.503], [1.258, 2.775, 5.503], [1.258, 6.333, 5.503], [-3.774, 6.333, 5.503], [-2.516, 7.011, 5.5], [2.516, 3.453, 5.5], [2.516, 7.011, 5.5], [0.0, 10.569, 5.5], [0.0, 3.453, 5.5], [0.0, 7.011, 5.5], [0.0, 0.923, 6.558], [0.0, 4.481, 6.558], [0.0, 8.039, 6.558], [-2.516, 8.039, 6.558], [2.516, 4.481, 6.558], [-2.516, 4.481, 6.558], [-1.258, 8.861, 6.558], [3.774, 5.303, 6.558], [-1.258, 5.303, 6.558], [1.258, 1.745, 6.558], [1.258, 5.303, 6.558], [1.258, 8.861, 6.558], [3.774, 2.672, 7.852], [-1.258, 2.672, 7.852], [-1.258, 6.23, 7.852], [1.258, 2.672, 7.852], [1.258, 6.23, 7.852], [-3.774, 6.23, 7.852], [-2.516, 7.113, 7.852], [2.516, 3.555, 7.852], [2.516, 7.113, 7.852], [0.0, 10.671, 7.852], [0.0, 3.555, 7.852], [0.0, 7.113, 7.852], [0.0, 0.89, 9.108], [0.0, 4.448, 9.108], [0.0, 8.006, 9.108], [-2.516, 8.006, 9.108], [2.516, 4.448, 9.108], [-2.516, 4.448, 9.108], [1.258, 1.779, 9.108], [1.258, 5.337, 9.108], [-3.774, 5.337, 9.108], [-1.258, 8.895, 9.108], [-1.258, 1.779, 9.108], [-1.258, 5.337, 9.108], [3.771, 2.672, 10.371], [-1.258, 2.671, 10.369], [-1.255, 6.224, 10.364], [1.261, 2.666, 10.364], [1.255, 6.23, 10.371], [-3.774, 6.229, 10.369], [-2.513, 7.111, 10.374], [2.512, 3.558, 10.368], [2.516, 7.115, 10.368], [0.0, 10.673, 10.368], [0.003, 3.553, 10.374], [-0.004, 7.116, 10.368], [0.006, 0.897, 11.628], [0.004, 4.455, 11.649], [-0.01, 8.03, 11.63], [-2.512, 8.013, 11.649], [2.506, 4.471, 11.63], [-2.51, 4.455, 11.628], [1.267, 1.763, 11.625], [1.254, 5.336, 11.633], [1.253, 8.879, 11.619], [-1.262, 8.894, 11.633], [3.769, 5.321, 11.619], [-1.249, 5.321, 11.625], [3.763, 2.707, 12.869], [-1.26, 2.65, 12.851], [-1.239, 6.248, 12.8], [1.277, 2.69, 12.8], [1.247, 6.265, 12.869], [-3.776, 6.208, 12.851], [-2.514, 7.048, 12.846], [2.516, 3.552, 12.838], [2.502, 7.117, 12.858], [-0.014, 10.675, 12.858], [0.002, 3.49, 12.846], [-0.0, 7.11, 12.838], [1.294, 10.794, 14.761], [1.368, 8.15, 14.681], [-1.222, 14.352, 14.761], [-1.148, 11.708, 14.681], [-1.186, 8.981, 14.892], [3.81, 9.918, 14.874], [-3.701, 12.539, 14.892], [1.294, 13.476, 14.874], [2.57, 11.681, 17.109], [2.563, 9.005, 17.073], [0.054, 15.239, 17.109], [0.047, 12.563, 17.073], [0.054, 9.895, 17.059], [0.07, 7.23, 17.103], [-2.462, 13.453, 17.059], [-2.446, 10.788, 17.103], [1.317, 10.789, 19.366], [1.317, 8.12, 19.366], [-1.199, 14.347, 19.366], [-1.199, 11.678, 19.366], [-1.199, 9.01, 19.366], [3.833, 9.899, 19.366], [-3.715, 12.568, 19.366], [1.317, 13.457, 19.366], [2.575, 11.678, 21.601], [2.575, 9.01, 21.601], [0.059, 15.236, 21.601], [0.059, 12.568, 21.601], [0.059, 9.899, 21.601], [0.059, 7.231, 21.601], [-2.457, 13.457, 21.601], [-2.457, 10.789, 21.601]]}, "notes_on_the_results": {"warnings": ["By PET-MAD's energies of known phases, these two would react, by 0.18 eV an atom. This is their contact before any new phase has grown."]}, "run_times": ["search of a film's placings with PET-MAD (116 atoms): 42 s on 16 vCPUs (Intel Xeon).", "r²SCAN+rVV10 relaxation of a slab, 5 runs (32 to 116 atoms): 20 to 200 s each on 16 vCPUs (AMD EPYC).", "r²SCAN+rVV10 levels of a slab (116 atoms): 49 s on 16 vCPUs (AMD EPYC)."]}